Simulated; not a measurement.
{"title": "Diffusion of Ir through TiN, by N vacancies", "series": ["Guests in TiN, on the N site", "Ir in conducting nitrides, on a non-metal's site"], "method": "Plane-wave PAW DFT in our DFT code, in a neutral periodic cell of the ideal crystal, of fixed size, at 0 K, with no zero-point energy or spin–orbit coupling. The learned potential PET-OMat-S 1.0 proposed starting structures, and gives none of the values. r²SCAN relaxed them with quicker settings: a 2×2×2 k-mesh, a smearing of 0.2 eV, coarser grids, larger cores for a host's late metals, and plane waves that fade out around 390 eV. r²SCAN's energies are single points at those structures, on a 6×6×6 mesh (interpolated from a coarser one) with that cutoff at 570 eV and a search for lower electronic and magnetic states, and are extrapolated from a smearing of 0.1 eV to none. PBEsol, RPBE and optB86b-vdW gave single points on the coarse mesh, with spin only where r²SCAN has moments and with those structures stretched to each one's own lattice, and take r²SCAN's correction for the mesh.", "search": "The potential found 3 forms and tried 21 paths between them. r²SCAN then made 4 relaxations, screened the saddles that could matter by single points, and made 3 climbing-image elastic bands, from bent starts. No saddle's vibrations were calculated. The search allows one vacancy, within 5.4 Å of the guest, and at most one host atom on a wrong site, so it leaves out clusters of vacancies. This is diffusion through the perfect lattice, while in a real film grain boundaries are often much faster.", "definitions": "The migration barrier is the highest saddle of the lowest path found on which the guest can travel without end, over the defect's lowest form. The pair has to travel as a whole, so the vacancy must also get round the guest, or leave it and come back. A binding energy is positive where the two attract. The activation energies are the highest saddle over the lone guest on its site, with and without the cost of making the vacancy, and hold at low temperature while few guests are paired. But where a vacancy costs less than the binding energy, most guests on these sites are paired in equilibrium, so the one with equilibrium vacancies counts from the pair, and equals the migration barrier. Clusters aren't allowed for. A guest that prefers another sort of site has to pay that difference too. A removed host atom goes to a reservoir at either of two limits. Each is where the host meets that pure element (hexagonal close-packed Ti; N₂ gas) or, if that comes first, where the other element's vacancies cost nothing. Each method has its own limits, which are named as in r²SCAN. These are outer bounds, which ignore antisites, the host's other compounds and any that the guest would form. A relaxation volume is by how much the defect would swell a free crystal, and directions are on the conventional cell's three axes.", "known_errors": "Against measurements, the main method's activation energies with equilibrium vacancies, taken at a pure element's chemical potential or midway between the two and not at these records' narrower limits, were 51% off on average (2.25 eV, and at worst 101% too high, for Mo in MoSi₂) for 10 cases in TiC, ZrC, NbC, NiAl, MoSi₂, TiSi₂, CoSi₂ and TiN, and 9 were too high. That misses our mark for the values. The other functionals erred alike. The cell's size and the search's limits explain a part. The rest, which wasn't tested, is probably that real samples are off stoichiometry, and diffuse by clusters of defects or along boundaries. So diffusion in a real film may be many decades faster. The barrier wasn't checked apart from the other terms. In tests, a final mesh 1.6 times as dense moved 9 barriers by 0.01 eV on average (0.4% of their size, and 0.03 eV at most), and 21 vacancies' formation energies by 0.03 eV on average (1.4% of their size, and 0.13 eV at most). Cells of twice the size moved 14 barriers by 0.09 eV on average (3.0% of their size, and 0.39 eV at most), and 12 vacancies' formation energies by 0.07 eV on average (2.3% of their size, and 0.29 eV at most). VASP in our DFT code's place moved 7 barriers by 0.01 eV on average (0.3% of their size, and 0.02 eV at most), and 4 vacancies' formation energies by 0.01 eV on average (0.3% of their size, and 0.02 eV at most). The search can miss a lower path or form. Of 53 routes that a test searched again, twice as hard and with other potentials, 4 ended with a saddle or a resting form over 0.1 eV lower, and 2 with one that much higher, by up to 23% of the barrier. Binding energies are less sure in proportion. The denser mesh moved 7 of them by 0.03 eV on average (9% of their size, and 0.06 eV at most), and the larger cells moved 10 by 0.04 eV (10%, and 0.14 eV at most).", "host": {"name": "TiN", "structure": "rock salt", "space_group": "Fm-3m (225)", "r²SCAN lattice constants, Å": [4.232, 4.232, 4.232], "r²SCAN bulk modulus, GPa": 296, "supercell": "128 sites, at least 11.97 Å from their images", "formation energy, eV per atom": {"r²SCAN": -1.95, "PBEsol": -1.93, "RPBE": -1.52, "optB86b-vdW": -1.94}, "r²SCAN mean Bader charges, e": {"Ti": 1.83, "N": -1.83}, "r²SCAN chemical potentials, in eV from the pure elements'": {"Ti-rich (where N vacancies cost nothing)": {"Ti": -0.89, "N": -3.01}, "N-rich (where Ti vacancies cost nothing)": {"Ti": -3.1, "N": -0.8}}}, "values": {"migration barrier, eV": {"r²SCAN": 3.27, "PBEsol": 3.12, "RPBE": 2.81, "optB86b-vdW": 3.15}, "vacancy's formation energy, eV": {"against pure N": {"r²SCAN": 3.01, "PBEsol": 2.77, "RPBE": 2.05, "optB86b-vdW": 2.93}, "Ti-rich (where N vacancies cost nothing)": {"r²SCAN": 0.0, "PBEsol": 0.0, "RPBE": 0.0, "optB86b-vdW": 0.0}, "N-rich (where Ti vacancies cost nothing)": {"r²SCAN": 2.22, "PBEsol": 2.54, "RPBE": 1.76, "optB86b-vdW": 2.52}}, "activation energy with equilibrium vacancies, eV": {"Ti-rich (where N vacancies cost nothing)": {"r²SCAN": 3.27, "PBEsol": 3.12, "RPBE": 2.81, "optB86b-vdW": 3.15}, "N-rich (where Ti vacancies cost nothing)": {"r²SCAN": 5.4, "PBEsol": 5.61, "RPBE": 4.51, "optB86b-vdW": 5.62}}, "binding energy of the lowest pair, eV": {"r²SCAN": 0.08, "PBEsol": 0.05, "RPBE": 0.06, "optB86b-vdW": 0.04}, "activation energy at a fixed concentration of vacancies, eV": {"r²SCAN": 3.18, "PBEsol": 3.07, "RPBE": 2.75, "optB86b-vdW": 3.11}, "r²SCAN binding energy of a pair 5.18 Å apart, eV": 0.04, "the path's highest hop that moves the guest": {"in which": "the guest moves 2.67 Å", "its top over the lowest pair, eV": {"r²SCAN": 1.19, "PBEsol": 1.19, "RPBE": 1.03, "optB86b-vdW": 1.23}}, "directions": "That barrier is for travel in all three dimensions.", "agreement": "r²SCAN, PBEsol, RPBE and optB86b-vdW put the migration barrier from 2.81 to 3.27 eV, a spread of 14% of r²SCAN's value."}, "rates": {"about": "Each is log₁₀ of a rate in s⁻¹, as ν exp(−E/kT) with that functional's energy. ν is 11 THz, the frequency in a sine-shaped well of the limiting hop's r²SCAN height, length and mass. That leaves out the entropy and the number of equivalent hops, which can add two or more decades, and an error of 0.1 eV is 0.75 decades at 400 °C.", "one pair's passages over the highest saddle": {"100 °C": {"r²SCAN": -31.1, "PBEsol": -29.1, "RPBE": -24.9, "optB86b-vdW": -29.5}, "400 °C": {"r²SCAN": -11.4, "PBEsol": -10.3, "RPBE": -8.0, "optB86b-vdW": -10.5}, "800 °C": {"r²SCAN": -2.3, "PBEsol": -1.6, "RPBE": -0.1, "optB86b-vdW": -1.7}}}, "the lowest form, in r²SCAN": {"form": "The guest is on a site of N, 0.16 Å from its centre. Empty site: N (2.8 Å from the guest).", "guest's nearest atoms' distances, Å": {"Ti": [2.29, 2.29, 2.32, 2.32, 2.4, 2.4], "N": [2.96, 2.96, 2.96, 2.96]}, "guest's Bader charge, e": -1.57, "guest's Bader volume, Å³": 19.6, "guest's moment, μB": 0.0, "relaxation volume, Å³": 15.9, "atoms around the guest (x y z from it, Å)": "Ti 0.00 2.28 -0.24; Ti 0.00 -0.23 2.28; Ti 2.31 -0.13 -0.13; Ti -2.31 -0.13 -0.13; Ti 0.00 -2.40 -0.13; Ti 0.00 -0.13 -2.40; N 2.14 2.05 -0.12; N 2.14 -0.12 2.05; N -2.14 2.05 -0.12; N -2.14 -0.12 2.05; N 0.00 2.05 -2.27; N 0.00 -2.27 2.05; N -2.14 -0.11 -2.25; N -2.14 -2.25 -0.11; N 2.15 -0.11 -2.26; N 2.15 -2.26 -0.11; N 0.00 -2.24 -2.24"}, "the highest saddle, in r²SCAN": {"on a hop in which": "an atom of N moves 3.03 Å", "guest's nearest atoms' distances, Å": {"N": [2.12, 2.64], "Ti": [2.26, 2.27, 2.28, 2.61, 2.62]}, "guest's Bader charge, e": -1.35, "guest's Bader volume, Å³": 20.1, "guest's moment, μB": 0.0, "relaxation volume, Å³": 21.4, "atoms around the guest (x y z from it, Å)": "N -0.47 1.93 0.73; Ti -2.07 -0.81 -0.43; Ti 0.43 -0.82 2.07; Ti 0.74 2.02 -0.73; Ti 0.36 -0.60 -2.52; Ti 2.53 -0.60 -0.35; N -1.81 -0.63 1.81; Ti 0.36 -2.76 -0.36; Ti -1.87 1.45 1.87; N 0.39 1.59 -2.60; N 2.60 1.59 -0.38; N -1.81 -0.60 -2.47; N 2.47 -0.59 1.81; N -1.80 -2.77 -0.34; N 0.34 -2.76 1.81; Ti -1.76 1.51 -2.52; Ti 2.53 1.51 1.76"}, "path": {"about": "Energies here are r²SCAN's with the quicker settings, over form A, which is the lowest with the final ones. These hops can be repeated without end, and each round advances the guest by 1.5 Å along [1 -1 0] on average.", "forms": {"A": {"energy, eV": 0.0, "form": "The guest is on a site of N, 0.16 Å from its centre. Empty site: N (2.8 Å from the guest)."}}, "hops": [{"from": "A", "to": "A", "in which": "an atom of N moves 3.03 Å", "top, eV": 3.28}, {"from": "A", "to": "A", "in which": "the guest moves 2.67 Å", "top, eV": 1.18}]}, "run_times": ["r²SCAN relaxation of the perfect supercell, in our DFT code (128 atoms): 56 s on 16 vCPUs (AMD EPYC).", "r²SCAN single points at the full cutoff, on the fine mesh with a search for lower electronic states, and on the coarse mesh, in our DFT code, 2 runs (127 to 128 atoms): 399 to 652 s each on 32 vCPUs (AMD EPYC).", "single points in PBEsol, RPBE, optB86b-vdW, in our DFT code, 2 runs (127 to 128 atoms): 239 to 469 s each on 8 vCPUs (Intel Xeon).", "relaxations of a reference crystal or molecule in each functional, in our DFT code, 8 runs (1 to 2 atoms): 7 to 26 s each on 8 vCPUs (AMD EPYC).", "a search for forms and paths with the learned potential PET-OMat-S 1.0, which only proposes structures (127 atoms): 452 s on 8 vCPUs (AMD EPYC).", "a stretch of the search for the lowest path, which is many r²SCAN relaxations and elastic bands, in our DFT code (127 atoms): 87 s on one H100.", "r²SCAN single points at the full cutoff, on the fine mesh with a search for lower electronic states, and on the coarse mesh, in our DFT code, 5 runs (127 to 128 atoms): 39 to 45 s each on one H100.", "single points in PBEsol, RPBE, optB86b-vdW, in our DFT code, 2 runs (127 to 128 atoms): 15 to 24 s each on one H100.", "a search for single sites' forms with the learned potential PET-OMat-S 1.0, which only proposes structures, 2 runs (127 to 128 atoms): 88 to 340 s each on 4 vCPUs (AMD EPYC).", "r²SCAN relaxations of one site, in our DFT code, 2 runs (127 to 128 atoms): 56 to 204 s each on 8 vCPUs (AMD EPYC, AMD EPYC 9755)."]}